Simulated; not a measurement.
{"material": "amorphous HfO₂", "defect": "Sc in place of Hf", "method": "These results are calculated by density functional theory, in the hybrid HSE06 unless a key names another functional. The film is modelled by 6 periodic cells, with no surface, which were chosen from 12 for a low energy and a wide gap. First the learned potential PET-MAD-S 1.6 quenched them from the melt at about 70 K/ps, with springs to keep hot anions from pairing. r²SCAN then aged each by keeping whichever of over 100 local disturbances lowered it, and r²SCAN+rVV10 relaxed it to zero stress. Plain r²SCAN then relaxed its atoms once more. Each site is a random Hf atom of a cell. The film only relaxes about the defect, and isn't melted or annealed with it, so an impurity that was there during growth may be bonded otherwise. Our plane-wave PAW DFT code relaxed each charge at fixed volume and spin, first in r²SCAN (500 eV) from distorted starts and from the neighbouring charges' structures, and then in HSE06 (450 eV) from the best of those, at Γ. Spin–orbit coupling and zero-point motion are left out. Charged cells have Kumagai and Oba's correction, and vertical levels that of Gake et al., both in our own code, with the film's dielectric constants from perturbation theory in r²SCAN, at Γ in one to three of its cells.", "known_error": "In our tests, mostly on vacancies, H and main-group guests in oxides and nitrides, a site's thermodynamic level in HSE06 moved by 0.05 eV in VASP at the same structures (root mean square), by 0.2 in a cell four times as large, and by 0.2 with 60% more starts, which moved a mean of six sites by 0.1. Most hardly moved, and a few by 1 eV or more. Those starts moved HSE06's vertical levels by 0.4 eV, and formation energies in both HSE06 and r²SCAN by 0.2, apart from two sites in Si₃N₄. Where we compared them, HSE06's gaps of such cells lay from about 1.5 eV under measured ones (SiO₂ and AlN) to about 1 over (Nb₂O₅), so whether a level near an edge is in a real film's gap isn't settled.", "check_against_measurements": "In HSE06, eleven vertical levels in amorphous oxides were 0.9 eV from measured absorption, photoemission and detrapping energies (root mean square), which misses our bar of 0.6, though an absorption also has the attraction that these leave out. The error in a change was 1.2 eV, against 2.1 for predicting none. HSE06's thermodynamic levels in two silicate glasses failed against redox potentials in melts: under 80% of pairs were in order, and changes were worse than predicting none. A melt compensates each charge and these cells don't, and the errors follow the defect's charge, by about 1 eV for each unit.", "definitions": "A level is the Fermi level at which two relaxed charges are equal in energy, whatever barrier lies between them. A vertical level keeps the atoms of its first charge, and has no attraction between electron and hole. Each method's edges are its own highest filled and lowest empty levels of the same cell with nothing added. They can be tail states, and they and the film's own traps can lie on the miscoordinated atoms that a fast quench leaves. U is the level at which a charge gains an electron less that at which it loses one. It is given only at sites where every carrier is on or beside the defect, and the spin on the Sc changes in both steps with no bond between anions made or broken, so its mean needn't be the difference of the mean levels. A carrier counts as spread if under about half of it lies in a sphere of 15 atoms' volume. So small a cell can't hold a shallow, hydrogen-like state. A state with no unpaired electron is spin-restricted. Each method has its own state of each charge, which is the lowest that it found, except that one with a spread carrier has to be 0.7 eV lower to count, and one with a carrier trapped elsewhere 0.5 eV. Charges that weren't tried can be lower, as the film itself can trap further carriers. A bond is any contact within 0.45 Å of the covalent radii's sum that no third atom bridges at over 80°. Formation energies have the Fermi level at the method's own valence edge, and exchange atoms with hcp Sc and hcp Hf. They leave out what the glass itself gained, where undoing the defect shows a gain. If the Sc held all the change, its formal valence would be the charge plus 4.", "charges_tried": ["0", "−1"], "sites": 6, "levels": [{"charges": "0/−1", "above_valence_edge_in_hse06_ev": {"mean": 1.1, "standard_deviation": 0.2, "sites": 6}, "below_conduction_edge_in_hse06_ev": {"mean": 4.52, "standard_deviation": 0.16, "sites": 6}, "above_valence_edge_by_site_in_hse06_ev": [1.02, 0.95, 1.06, 0.91, 1.46, 1.16], "above_valence_edge_where_all_carriers_are_on_or_beside_the_defect_in_hse06_ev": {"mean": 1.12, "standard_deviation": 0.21, "sites": 5}, "above_valence_edge_in_r2scan_ev": {"mean": 0.4, "standard_deviation": 0.18, "sites": 6}, "notes_on_hse06": ["At 5 of the 6 sites the spin changes on the atoms beside the Sc, and hardly on the Sc itself.", "At 1 of the 6 sites a carrier lies mainly on the film's atoms beyond the defect's first neighbours at charge 0, in a trap that the film has anyway or that the defect made."]}], "vertical_levels": [{"from_charge": "0", "to_charge": "−1", "above_valence_edge_in_hse06_ev": {"mean": 2.82, "standard_deviation": 0.34, "sites": 5}, "below_conduction_edge_in_hse06_ev": {"mean": 2.83, "standard_deviation": 0.26, "sites": 5}, "above_valence_edge_by_site_in_hse06_ev": [2.64, null, 3.12, 2.54, 3.24, 2.56], "notes_on_hse06": ["At 1 of the 6 sites there is no value, as a carrier lay away from the defect, the orbital nearest the gap wasn't the defect's, the changed state wasn't found on it, or a calculation failed. The mean leaves such sites out."]}, {"from_charge": "−1", "to_charge": "0", "above_valence_edge_in_hse06_ev": {"mean": 0.0, "standard_deviation": 0.06, "sites": 2}, "below_conduction_edge_in_hse06_ev": {"mean": 5.67, "standard_deviation": 0.01, "sites": 2}, "above_valence_edge_by_site_in_hse06_ev": [null, null, null, null, 0.04, -0.05], "notes_on_hse06": ["At 4 of the 6 sites there is no value, as a carrier lay away from the defect, the orbital nearest the gap wasn't the defect's, the changed state wasn't found on it, or a calculation failed. The mean leaves such sites out.", "At 1 of the 6 sites it lies within the valence band."]}], "states_in_hse06": [{"charge": "0", "sites_by_where_its_carriers_lie": {"on or beside the defect": 5, "some trapped elsewhere in the film": 1}, "sites_where_it_is_the_lowest_of_the_charges_tried_somewhere_in_the_gap": 6, "sites_by_unpaired_electrons": {"1": 6}, "sites_by_element_with_most_spin": {"O": 6}, "the_guests_spin_and_bonds_are_of": "the 5 of these sites with no carrier elsewhere", "spin_on_the_added_Sc_where_the_state_has_unpaired_electrons": {"mean": -0.01, "standard_deviation": 0.0, "sites": 5}, "bonds_of_the_added_Sc": {"O": {"mean_number": 6.6, "mean_length_angstrom": 2.16}}, "formation_energy_in_r2scan_ev": {"mean": 2.22, "standard_deviation": 0.29, "sites": 6}}, {"charge": "−1", "sites_where_it_is_the_lowest_of_the_charges_tried_somewhere_in_the_gap": 6, "sites_by_unpaired_electrons": {"0": 6}, "bonds_of_the_added_Sc": {"O": {"mean_number": 6.3, "mean_length_angstrom": 2.14}}, "formation_energy_in_r2scan_ev": {"mean": 2.62, "standard_deviation": 0.29, "sites": 6}}], "film": {"cells": 6, "atoms_in_a_cell": {"Hf": 36, "O": 72}, "atoms_of_all_its_cells_by_number_of_bonds_in_r2scan": {"Hf": {"5": 4, "6": 77, "7": 113, "8": 20, "9": 2}, "O": {"2": 9, "3": 265, "4": 152, "5": 6}}, "density_in_r2scan_rvv10_g_per_cm3": 9.64, "static_dielectric_constant_in_r2scan": 19.14, "electronic_dielectric_constant_in_r2scan": 4.52, "gap_in_hse06_ev": 5.62, "gap_in_r2scan_ev": 4.49, "cells_found_to_trap_one_hole_stably_with_nothing_added_in_hse06": "6 of 6", "level_of_that_hole_above_valence_edge_in_hse06_ev": {"mean": 1.0, "standard_deviation": 0.14, "sites": 6}, "cells_found_to_trap_one_electron_stably_with_nothing_added_in_hse06": "5 of 5", "level_of_that_electron_above_valence_edge_in_hse06_ev": {"mean": 5.04, "standard_deviation": 0.13, "sites": 5}}, "run_times": ["a batch of r²SCAN relaxations in our DFT code, 45 runs (108 atoms): 16 to 636 s each on 16 vCPUs (AMD EPYC).", "a batch of HSE06 relaxations in our DFT code, 24 runs (108 atoms): 50 to 1,464 s each on 16 vCPUs (AMD EPYC, Intel Xeon).", "a batch of HSE06 single points in our DFT code, 5 runs (108 atoms): 49 to 235 s each on 16 vCPUs (AMD EPYC)."]}